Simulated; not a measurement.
{"formula": "Cu2MgSiTe4", "space_group": "I-42m", "property": "vacancy", "of": {"defect": "Te vacancy", "charge": 0}, "method": {"name": "r²SCAN+rVV10 supercell, relaxed in a fixed cell", "program": "dft", "known_error": "In 25 pure metals the vacancy's energy was 0.3 eV from the measured one on average and up to 1.1 eV off, and five vacancies other than O's in compounds with a gap were 0.2 to 1.1 eV too low; no alloy or metallic compound was checked, and of magnetic compounds only two oxides, whose O vacancies were 0.3 and 0.9 eV too high."}, "notes": ["It is in a supercell of 64 atoms that repeats every 12.2 Å.", "In the compound the chemical potential of Te is at most its element's, and wherever it is lower, the vacancy costs less by as much.", "Only the neutral defect was calculated, though in a crystal with a gap a charged one may cost less.", "The values leave out spin–orbit coupling.", "The remaining notes are on the crystal's structure and ground state.", "r²SCAN+rVV10 puts Cu's and Ag's filled d levels too high, so such a compound's gap is typically 0.6 to 1.1 eV too narrow, and can close.", "With spin–orbit coupling a gap in r²SCAN+rVV10 is usually too narrow, so it needn't be nearer the real one than the gap without."], "values": {"formation_energy_with_its_atom_put_in_its_element_eV": 2.6, "the_same_with_no_atom_moved_eV": 3.51, "element_as": "trigonal Te (space group P3_121)", "change_of_net_moment_muB": 0.0}, "structure": {"cell": {"a": 6.11, "c": 11.741}, "sites": [["Cu", "4d", 0, 0.5, 0.25], ["Mg", "2a", 0, 0, 0], ["Si", "2b", 0, 0, 0.5], ["Te", "8i", 0.232, 0.232, 0.3667]], "relaxed_in": "r²SCAN+rVV10", "starting_structure": "a calculated one, made by putting other elements into a structure from the Materials Project or the Crystallography Open Database and relaxing it with the learned potential PET-OMat"}, "ground_state": {"method": "r²SCAN+rVV10", "program": "dft", "energy_above_hull_meV_per_atom": 25, "magnetic_order": "none"}, "notes_on_the_results": {"notes": ["Relaxing moves the nearest atoms: 1 Si by 0.45 Å inwards; 2 Cu by 0.56 Å outwards; 1 Mg by 0.67 Å inwards. The only distance that shortens by 0.4 Å or more, to under 3.6 Å, is Mg–Si, from 4.32 to 3.01 Å.", "The crystal's gap in r²SCAN+rVV10 is 1.02 eV, and the vacancy leaves no level deep in it, and no free electrons or holes. Its filled levels lie in the valence band or near it, so any electrons that it frees lie that low, which doesn't rule out a deep donor.", "A learned potential (PET-OMat) gave DFT its first guess. It also pushed the atoms around this vacancy to look for other minima, and the lowest that it reached in that way led DFT to a higher form. From the undistorted crystal, DFT reached the same energy. Also relaxed: the same site from a pushed guess, 0.15 eV higher (its largest move is Cu's 1.82 Å and its shortest new contact is Cu–Si at 2.29 Å)."]}, "run_times": {"this_property": ["The learned potential PET-OMat, relaxations of a supercell with a vacancy (63 atoms, 1 defect position): 29 s on 16 vCPUs (AMD EPYC).", "r²SCAN+rVV10 relaxation in a fixed cell, 3 runs (9 k-points): from 51 s (63 atoms, 5 steps) to 73 s (63 atoms, 10 steps) on 16 vCPUs, summing to 3.0 min.", "r²SCAN+rVV10 relaxation in a fixed cell (63 atoms, 9 k-points, 9 steps): 8 s on one H100 GPU.", "r²SCAN+rVV10 single point, 5 runs (63 atoms): from 39 s to 2.1 min (both of those: 9 k-points, spin-polarised) on 16 vCPUs, summing to 6.2 min.", "r²SCAN+rVV10 single point, 5 runs: from 9 s (8 atoms, 72 k-points) to 5.7 min (63 atoms, 9 k-points, spin-polarised) on 4 vCPUs, summing to 9.5 min.", "Together these used 3.2 vCPU-hours and 8 s of an H100.", "Its runs, timed or not, include those on the perfect crystal, but not any shared ones behind its element's energy."]}}